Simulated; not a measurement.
{"formula": "BaTeF6", "space_group": "C2/m", "property": "spin–orbit splittings at the band edges", "method": {"name": "r²SCAN with spin–orbit coupling", "program": "dft", "known_error": "In our tests on 11 semiconductors with no atom heavier than tellurium, r²SCAN's split-off energies were typically 5% under the measured ones (in Carrier and Wei, arXiv:cond-mat/0403409), while its gaps are usually too narrow, and its spin splittings have had only one test against measurement (Sakano et al., arXiv:1205.3005)."}, "notes": ["The bands, and so the gap, were made self-consistent with spin–orbit coupling, with no atom moved.", "The crystal has an inversion, which with time reversal keeps every level twofold, so no band's spins are split.", "Coordinates of k are in the reciprocal axes of the conventional cell.", "The remaining notes are on the crystal's structure and ground state.", "The gap of a halide in r²SCAN is typically 25 to 35% too narrow, by our tests.", "With spin–orbit coupling a gap in r²SCAN is usually too narrow, so it needn't be nearer the real one than the gap without."], "caution": "The crystal's structure or ground state is in some doubt; see the notes after the results.", "structure": {"cell": {"a": 11.41, "b": 6.616, "c": 6.585, "beta": 125.24}, "sites": [["Ba", "2a", 0, 0, 0], ["Te", "2d", 0, 0.5, 0.5], ["F", "4i", 0.2779, 0, 0.2476], ["F", "8j", 0.0151, 0.2776, 0.293]], "relaxed_in": "r²SCAN", "starting_structure": "a calculated one from the Alexandria database"}, "values": {"r²SCAN_gap_without_the_coupling_eV": 4.81, "r²SCAN_gap_with_the_coupling_eV": 4.38, "valence_top_at": "zone-boundary point k = (1, 0, −0.5)", "conduction_bottom_at": "zone-boundary point k = (1, 0, −0.5)", "valence_spin_splitting_meV": 0, "valence_spin_splitting_coefficient_α_eV_Å": 0, "conduction_split_off_energy_eV": 0.78, "conduction_spin_splitting_meV": 0, "conduction_spin_splitting_coefficient_α_eV_Å": 0}, "ground_state": {"method": "r²SCAN", "program": "dft", "energy_above_hull_meV_per_atom": 149, "magnetic_order": "none"}, "notes_on_the_results": {"notes": ["Without the coupling, the conduction edge at the zone-boundary point k = (1, 0, −0.5) has three levels within 195 meV. With it, the second pair of levels there lies 722 meV higher than the first, and the third 879 meV higher. That fits one threefold level which the crystal field has split, with a split-off energy of 784 meV, though the levels' orbitals weren't examined.", "Without the coupling, the valence edge isn't a threefold level that lies clear of the other bands, so it gets no split-off energy.", "The remaining notes are on the crystal's structure and ground state.", "Started from a learned potential's guess instead, DFT relaxes the crystal into another form, with space group R-3m and 16.03 Å³ per atom, which is 43 meV per atom lower.", "The crystal lies 149 meV per atom above another structure of this formula, one built by analogy with a form of PbTeF₆, in space group P2_1/c.", "Another structure of this formula, a measured one (COD 1521201) in space group Fdd2, lies 147 meV per atom below the crystal."]}, "run_times": {"this_property": ["r²SCAN+SOC single point with band energies (8 atoms, 48 k-points, with a search for the band edges over many further k-points): 10 s on 16 vCPUs (AMD EPYC)."]}}